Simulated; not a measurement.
{"formula": "RbTl2IF2", "space_group": "P2_1/m", "property": "relaxed structure and formation energy", "method": {"name": "r²SCAN+rVV10", "program": "our DFT code"}, "notes": ["The values with spin–orbit coupling rest on a further run, with no atom moved. All the others leave it out. In our tests on six compounds, our DFT code and VASP differed by 0.01 eV per atom on average in the coupling's effect on the formation energy.", "The hull is built from a list of measured and predicted phases of these elements, in the same method. Most of those were relaxed by a learned potential and then loosely by DFT, which in a few left the potential's cell as it was.", "Without spin–orbit coupling, which lowers free atoms of Tl, Pb, Bi and Po, the cohesive energy is too high.", "A label such as Tl1 counts that element's sites, in the structure's order.", "The formation energy is relative to bcc Rb, hcp Tl, solid I₂ and F₂ molecules.", "Our list of phases has no other structure of this formula, so none was compared.", "Without spin–orbit coupling, the gap in r²SCAN+rVV10 of a halide of Tl or Pb is typically about 10% too narrow.", "With spin–orbit coupling a gap in r²SCAN+rVV10 is usually too narrow, so it needn't be nearer the real one than the gap without."], "values": {"formation_energy_eV_per_atom": -1.839, "energy_above_hull_meV_per_atom": 4, "cohesive_energy_eV_per_atom": 3.3, "band_gap_eV": 3.19, "gap_is_direct": false, "least_direct_gap_eV": 3.33, "density_g_per_cm3": 6.45, "volume_Å3_per_atom": 28.29, "magnetic_order": "none", "formation_energy_with_spin_orbit_eV_per_atom": -1.783, "band_gap_with_spin_orbit_eV": 2.93, "least_direct_gap_with_spin_orbit_eV": 2.98, "dimensions_of_bonding": 3, "is_polar": false, "nearest_neighbours_Å": {"Tl–F": 2.41, "Rb–F": 2.72, "Tl–I": 3.33}, "neighbours": {"Rb": "4 F (2 at 2.72 and 2 at 2.78 Å), 1 Tl at 3.60 Å and 3 I (1 at 3.74 and 2 at 3.80 Å) [1 more I at 4.41 Å]", "Tl1": "2 F at 2.41 Å (88° apart) and 1 I at 3.33 Å [TlF₂I trigonal pyramid]", "Tl2": "2 F at 2.41 Å (79° apart), 1 Tl at 3.68 Å and 4 I (1 at 3.68, 1 at 3.80 and 2 at 3.91 Å)", "I": "5 Tl at 3.33 to 3.91 Å and 3 Rb (1 at 3.74 and 2 at 3.80 Å)", "F": "2 Tl at 2.41 Å (122° apart) and 2 Rb at 2.72 and 2.78 Å"}, "shortest_distances_of_other_pairs_Å": {"Tl–Tl": 3.57}, "lowest_mixture_of_other_formulas": [{"formula": "RbF", "space_group": "Fm-3m", "share_of_atoms": 0.333, "formation_energy_eV_per_atom": -2.916, "structure_is_from": "the Materials Project"}, {"formula": "TlI", "space_group": "Cmcm", "share_of_atoms": 0.333, "formation_energy_eV_per_atom": -0.724, "structure_is_from": "the Materials Project"}, {"formula": "TlF", "space_group": "Pbcm", "share_of_atoms": 0.333, "formation_energy_eV_per_atom": -1.889, "structure_is_from": "the Materials Project"}], "energy_above_that_mixture_meV_per_atom": 4}, "structure": {"cell": {"a": 7.343, "b": 6.405, "c": 7.427, "beta": 103.61}, "sites": [["Rb", "2e", 0.1499, 0.25, 0.4571], ["Tl", "2e", 0.0925, 0.25, 0.9623], ["Tl", "2e", 0.5972, 0.25, 0.1791], ["I", "2e", 0.6574, 0.25, 0.7011], ["F", "4f", 0.1437, 0.5099, 0.7453]], "relaxed_in": "r²SCAN+rVV10", "before_relaxation": {"source": "a calculated one from the Alexandria database", "space_group": "P2_1/m", "cell": {"a": 7.831, "b": 6.586, "c": 7.897, "beta": 105.1}, "sites": [["Rb", "2e", 0.1594, 0.25, 0.4494], ["Tl", "2e", 0.0901, 0.25, 0.9349], ["Tl", "2e", 0.6229, 0.25, 0.1897], ["I", "2e", 0.6499, 0.25, 0.7402], ["F", "4f", 0.1309, 0.5049, 0.7243]]}}, "notes_on_the_results": {"notes": ["DFT reaches this structure both by itself and after a learned potential has taken the relaxation's first steps. No distortion of lower symmetry was looked for, except any that an order of spins or orbitals brings, so the crystal may be unstable against one.", "Through its 1 I and 2 F, Tl1 shares corners with 6 Tl (Tl–F/I–Tl 76 to 122°). Through its 4 I and 2 F, Tl2 shares edges with 4 Tl, and corners with 10 Tl (Tl–F/I–Tl 76 to 167°). That count leaves out Rb.", "No moments survive from a start with parallel spins.", "The band gap is indirect, from the zone-boundary point k = (0.5, 0, −0.5) to a point near k = (0, 0.21, 0.39). The least direct gap lies at the zone-boundary point k = (0.5, 0, −0.5). Here k is in the reciprocal axes of the conventional cell."], "on_the_method": {"known_error": "On compounds with a large volume per atom in our tests, it missed measured formation enthalpies by 0.06 eV per atom and volumes by 1.7% on average. Its competing phases and elements may have used any of our builds. Put on one zero, their energies agreed within 0.13 meV per atom in nine of ten, but about one magnetic run in fifty ended in another state."}}, "run_times": {"relaxation_and_ground_state": ["The learned potential PET-MAD, first guess at the structure, which DFT may not use (12 atoms): 11 s on 4 vCPUs (AMD EPYC).", "Our DFT code, r²SCAN+rVV10 single point, 3 runs (12 atoms): from 12 s (3×3×3 k-mesh) to 26 s (24 k-points, spin-polarised) on 4 vCPUs (Intel Xeon), summing to 63 s.", "Our DFT code, r²SCAN+rVV10 single point (12 atoms, 120 k-points): 15 s on 16 vCPUs (Intel Xeon).", "Our DFT code, r²SCAN+rVV10 relaxation, 4 runs (12 atoms): from 8 s (3×3×3 k-mesh, 2 steps) to 17 s (24 k-points, 8 steps) on 16 vCPUs (Intel Xeon), summing to 50 s.", "Our DFT code, r²SCAN+rVV10 single point with band energies, 2 runs (12 atoms, 24 k-points): 15 s (bands at 36 k-points) and 22 s (bands at 95 k-points) on 16 vCPUs (Intel Xeon).", "Our DFT code, r²SCAN+rVV10 single point with band energies (12 atoms, 24 k-points, bands at 12 k-points): 13 s on 4 vCPUs (Intel Xeon).", "Our DFT code, r²SCAN+rVV10+SOC single point with band energies, 2 runs (12 atoms, 3×3×3 k-mesh): 10 s (bands at 14 k-points) and 27 s (with a search for the band edges over many further k-points) on 16 vCPUs (Intel Xeon).", "Together these used 43 vCPU-minutes."]}}